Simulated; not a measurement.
{"formula": "Sc2O3", "space_group": "C2/m", "property": "point defect", "of": {"defect": "interstitial H"}, "method": {"name": "HSE06 supercell at one k-point, with the atoms held where r²SCAN left them after a search in PBEsol, and corrected for its size", "program": "VASP 6.6.1, with our DFT code for the band gap and the permittivities, and pydefect 0.10.1 for the correction", "known_error": "Hydrogen's levels were 0.09 eV from measured ones on average in eight semiconductors, though in wide gaps it came out deep where a shallow state is also seen."}, "notes": ["Charges from +1 to −1 were calculated, in a supercell of 75 atoms whose images lie 9.5 Å apart. There, at one mean-value k-point, away from Γ, VASP relaxed twelve defect structures with PBEsol, and then, with r²SCAN, the best at each charge that the defect held. A relaxation stops, often at its first step in the second functional, once it is predicted to gain under 4 meV more in the first or 8 meV in the second, and that gain is counted. One that runs out of steps may have up to 50 meV left. The size correction (after Kumagai and Oba) uses a static permittivity of 22 to 26 by axis.", "Only its likeliest places were calculated, so a lower one may have been missed. Only the nearest neighbours are listed, so longer bonds may be left out.", "The remaining notes are on the crystal's structure and ground state.", "The gap in r²SCAN is typically 20 to 30% too narrow, by our tests."], "caution": "Some of these results are doubtful; see the notes after them.", "structure": {"cell": {"a": 13.244, "b": 3.192, "c": 7.995, "beta": 100.61}, "sites": [["Sc", "4i", 0.1358, 0, 0.4867], ["Sc", "4i", 0.1917, 0, 0.1365], ["Sc", "4i", 0.4689, 0, 0.184], ["O", "2a", 0, 0, 0], ["O", "4i", 0.033, 0, 0.6586], ["O", "4i", 0.2907, 0, 0.3785], ["O", "4i", 0.3263, 0, 0.0349], ["O", "4i", 0.3741, 0, 0.7206]], "relaxed_in": "r²SCAN", "starting_structure": "a calculated one from the Open Quantum Materials Database"}, "values": {"host_band_gap_eV": 5.23, "stable_charges": [1, -1], "transition_levels": [{"charges": "+1/-1", "above_valence_band_eV": 3.8, "below_conduction_band_eV": 1.42}]}, "ground_state": {"method": "r²SCAN", "program": "our DFT code", "energy_above_hull_meV_per_atom": 66, "magnetic_order": "none"}, "notes_on_the_results": {"notes": ["VASP then ran HSE06 on four of the defect's structures and on the perfect cell, with the atoms held. Those are the states that were stable in r²SCAN or might become so, and the hybrid hasn't tested any other charge. The valence-band top is the perfect cell's highest level, moved by r²SCAN's step from its k-point to the true top, and the gap of 5.2 eV is HSE06's by our DFT code.", "As the Fermi level rises through the gap, the defect's charge goes from +1 to −1. (+1/−1) lies 3.80 eV above the valence-band top and 1.42 eV below the conduction-band bottom. It takes more than one electron at once (negative U), and there the charge 0 lies 1.38 eV higher by a hydrogen-like estimate.", "Counting from the valence-band top, the study from r²SCAN's energies, in the same gap, has (+1/−1) at 3.62 eV.", "At a charge of +1, it has 1 O at 1.08 Å. At a charge of −1, it has 3 Sc at 1.90 to 2.21 Å and 2 O at 2.23 Å.", "HSE06 often makes so wide a gap too narrow, by a few tenths of an eV or, in the widest, by over 2 eV, so levels may lie further from one edge or both than is given, and one just inside the true gap may be missed.", "The remaining notes are on the crystal's structure and ground state.", "The crystal lies 66 meV per atom above another structure of this formula, a measured one (COD 4501808) in space group Ia-3."]}, "run_times": {"this_property": ["Our DFT code, r²SCAN single point (15 atoms, 60 k-points): 5 s on 4 vCPUs (Intel Xeon 6975P-C).", "Our DFT code, HSE06 single point with band energies (15 atoms, 36 k-points, bands at 4 k-points): 59 s on 16 vCPUs (AMD EPYC).", "Our DFT code, r²SCAN single point with band energies (15 atoms, 144 k-points, bands at 4 k-points): 13 s on 4 vCPUs (Intel Xeon 6975P-C).", "Our DFT code, r²SCAN DFPT Γ-point phonons, permittivity and Born charges with their ground state (15 atoms, 60 k-points, further k-points of its own for the field's response): 23 s on 16 vCPUs (AMD EPYC).", "pydefect, finite-size charge corrections, 18 runs: 2 to 4 s each on 4 vCPUs, summing to 43 s.", "Its runs, timed or not, include those on the perfect crystal, and the semilocal search for the defect's structures."]}}